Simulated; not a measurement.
{"formula": "Sc3Cu3Ga8", "space_group": "Immm", "property": "plasma frequency and Fermi velocity", "method": {"name": "r²SCAN", "program": "The DFT code and BoltzTraP2 26.3.1", "known_error": "In our tests on 28 metals, its plasma frequencies missed the measured ones by 13% in the median and were mostly too high, most of all in the magnets Fe and FeSn, at 1.7 and 2.6 times the measured."}, "notes": ["BoltzTraP2 interpolated the bands from 1106 irreducible k-points. The sums over the Fermi surface are at 300 K, without spin–orbit coupling. The plasma frequency is Drude's, unscreened. All electrons are taken to have one mean free path λ, which isn't calculated. Correlations that make electrons heavier are left out."], "values": {"plasma_frequency_eV": 2.89, "rms_fermi_velocity_1e5_m_per_s": 3.75, "resistivity_times_mean_free_path_1e-16_ohm_m2": 25.2, "lowest_plasma_frequency_eV": 2.67, "highest_plasma_frequency_eV": 3.07, "resistivity_times_mean_free_path_along_best_axis_1e-16_ohm_m2": 20.5, "resistivity_times_mean_free_path_along_worst_axis_1e-16_ohm_m2": 34.1}, "structure": {"cell": {"a": 4.062, "b": 9.291, "c": 11.844}, "sites": [["Sc", "2a", 0, 0, 0], ["Sc", "4i", 0, 0, 0.2998], ["Cu", "2d", 0.5, 0, 0.5], ["Cu", "4h", 0, 0.1794, 0.5], ["Ga", "8l", 0, 0.2937, 0.1324], ["Ga", "8l", 0, 0.3671, 0.3493]], "relaxed_in": "r²SCAN", "starting_structure": "a calculated one from the Alexandria database"}, "ground_state": {"method": "r²SCAN", "program": "dft", "energy_above_hull_meV_per_atom": 12, "magnetic_order": "none"}, "notes_on_the_results": {"notes": ["The plasma frequency is 3.07 eV along a, 2.93 along b and 2.67 along c, with a root mean square of 2.89. On their own k-mesh, these sums have 0.36 states per eV and atom at the Fermi level.", "The resistivity times λ is 20.5 × 10⁻¹⁶ Ω m² along b, 24.4 along a and 34.1 along c, with a harmonic mean of 25.2."]}, "run_times": {"this_property": ["r²SCAN single point with band energies, 7 runs (14 atoms, 288 k-points): from 11 s (bands at 64 k-points) to 50 s (bands at 1,106 k-points) on 16 vCPUs (AMD EPYC), summing to 3.3 min.", "BoltzTraP2, band interpolation and Boltzmann transport, 4 runs (14 atoms, 6 bands): from 3 s (64 irreducible k-points) to 7 s (1,106 irreducible k-points) on 4 vCPUs (AMD EPYC), summing to 18 s.", "Together these used 54 vCPU-minutes."]}}